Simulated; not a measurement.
{"formula": "V12PtAl3", "space_group": "Pmmm", "property": "a calculation that gave no result", "of": {"calculation": "the spins' linear response", "settings": {"transition": "Néel", "functional": "r2SCAN"}}, "method": {"name": "the spins' linear response, for the crystal as relaxed in r²SCAN", "program": "dft"}, "notes": ["The remaining notes are on the crystal's structure and ground state.", "r²SCAN can give a metal moments that are too large, or that the real one lacks, and can choose the wrong order."], "structure": {"cell": {"a": 4.787, "b": 4.764, "c": 9.615}, "sites": [["V", "2m", 0, 0.2493, 0], ["V", "2n", 0, 0.2471, 0.5], ["V", "2s", 0.5, 0, 0.1203], ["V", "2s", 0.5, 0, 0.3673], ["V", "4x", 0.2551, 0.5, 0.2499], ["Pt", "1f", 0.5, 0.5, 0], ["Al", "1h", 0.5, 0.5, 0.5], ["Al", "2q", 0, 0, 0.2506]], "relaxed_in": "r²SCAN", "starting_structure": "a calculated one from the Alexandria database"}, "ground_state": {"method": "r²SCAN", "program": "dft", "energy_above_hull_meV_per_atom": 65, "magnetic_order": "antiferromagnetic"}, "notes_on_the_results": {"notes": ["The calculation in r²SCAN gave no ordering temperature. The response couldn't be completed, as happens where a moment dies on the finer mesh or the state is unstable, so there are no values."]}, "run_times": {"this_calculation": ["r²SCAN single point (16 atoms, 64 k-points, spin-polarised, light settings): 59 s on 4 vCPUs (Intel Xeon).", "r²SCAN single point with exchange couplings, stopped by an error (16 atoms, 432 k-points, spin-polarised): 23 min on 16 vCPUs (Intel Xeon).", "Together these used 6.1 vCPU-hours."]}}